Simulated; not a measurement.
{"formula": "MgAl2O4", "space_group": "P3m1", "property": "elastic stiffness", "method": {"name": "r²SCAN, from the stresses under strains of about 1% with the atoms relaxed, at 0 K", "program": "dft", "known_error": "In our tests of r²SCAN on semiconductors and insulators without moments, the bulk modulus was typically 6% from the measured one (167 crystals), and the shear modulus 4%, mostly too high (57)."}, "notes": ["The constants are the independent ones, in Voigt's notation, with x along a and y in the plane of a and b.", "The first three moduli are a polycrystal's, as Hill's means of Reuss's and Voigt's bounds, and they give the sound speeds and the Debye temperature. The hydrostatic bulk modulus is a single crystal's, in the limit of zero pressure. The minimum conductivity is Cahill's estimate of what vibrations alone would carry in the same solid fully disordered, at high temperature, and isn't the crystal's.", "An elastically stable crystal can still have unstable vibrations.", "The remaining notes are on the crystal's structure and ground state.", "The gap in r²SCAN is typically 20 to 30% too narrow, by our tests."], "values": {"bulk_modulus_GPa": 199, "shear_modulus_GPa": 111, "young_modulus_GPa": 281, "poisson_ratio": 0.26, "elastically_stable": true, "elastic_constants_GPa": {"C11": 381, "C12": 125, "C13": 96.5, "C33": 397, "C44": 95.5, "C14": 40.4}, "density_g_per_cm3": 3.59, "hydrostatic_bulk_modulus_GPa": 199, "bulk_modulus_bounds_GPa": [199, 199], "shear_modulus_bounds_GPa": [102, 120], "universal_anisotropy_index": 0.85, "bulk_over_shear_modulus": 1.79, "young_moduli_along_x_y_z_GPa": [299, 299, 360], "linear_compressibilities_along_x_y_z_per_TPa": [1.65, 1.65, 1.72], "longitudinal_sound_speed_km_per_s": 9.84, "transverse_sound_speed_km_per_s": 5.57, "mean_sound_speed_km_per_s": 6.19, "debye_temperature_K": 873, "minimum_lattice_thermal_conductivity_W_per_m_K": 2.6}, "measured": ["Measured on MgAl2O4 (Fd-3m): Debye temperature 863 K (298 K, from elastic constants).", "Measured on MgAl2O4 (spinel, Fd-3m): Debye temperature 850 K (single crystal).", "Measured on MgAl2O4 (Fd-3m): Debye temperature 862 K (300 K, from elastic constants).", "Measured on MgAl2O4 (Fd-3m): Poisson's ratio 0.27 (294 K, impulse excitation of vibration).", "Measured on MgAl2O4 (spinel, Fd-3m): Poisson's ratio 0.26 (polycrystal).", "Measured on MgAl2O4 (cubic, Fd-3m): Poisson's ratio 0.268 (293 K, polycrystal average from single-crystal data).", "Measured on MgAl2O4 (cubic, Fd-3m): Young's modulus 271 GPa (293 K, polycrystal average from single-crystal data).", "Measured on MgAl2O4 (spinel, Fd-3m): Young's modulus 272 GPa (293 K).", "Measured on MgAl2O4 (spinel, Fd-3m): Young's modulus 238 GPa (ceramic, 5% porosity).", "Measured on MgAl2O4 (spinel, Fd-3m): bulk modulus 196 GPa.", "Measured on MgAl2O4 (Fd-3m): bulk modulus 194 GPa (300 K).", "Measured on MgAl2O4 (Fd-3m): bulk modulus 197.4 GPa (293 K, resonant sphere technique).", "Measured on MgAl2O4 (spinel, Fd-3m): density 3.58 g/cm³ (transparent ceramic).", "Measured on MgAl2O4 (spinel, Fd-3m): density 3.6 g/cm³ (298 K).", "Measured on MgAl2O4 (spinel, Fd-3m): longitudinal speed of sound 9.93 km/s.", "Measured on MgAl2O4 (spinel, Fd-3m): longitudinal speed of sound 9.956 km/s (single crystal, 298 K, natural ordered spinel, isotropic average from single-crystal elastic constants, resonant ultrasound).", "Measured on MgAl2O4 (spinel, Fd-3m): longitudinal speed of sound 9.95 km/s.", "Measured on MgAl2O4 (spinel, Fd-3m): shear modulus 108.3 GPa (single crystal, 298 K, natural crystal, isotropic Hashin-Shtrikman average of single-crystal constants, rectangular parallelepiped resonance).", "Measured on MgAl2O4 (Fd-3m): shear modulus 108.2 GPa (300 K, isotropic average from single-crystal moduli).", "Measured on MgAl2O4 (spinel, Fd-3m): shear modulus 107.2 GPa (single crystal, 298 K, Hill average from single-crystal elastic constants, ultrasonic pulse).", "Measured on MgAl2O4 (spinel, Fd-3m): transverse speed of sound 5.504 km/s (single crystal, 298 K, Hill average from single-crystal elastic constants, ultrasonic pulse).", "Measured on MgAl2O4 (spinel, Fd-3m): transverse speed of sound 5.49 km/s (298 K, zero-pressure intercept of fit to high-pressure data, sideband fluorescence)."], "structure": {"cell": {"a": 5.704, "c": 14.024}, "sites": [["Mg", "1a", 0, 0, 0], ["Mg", "1a", 0, 0, 0.2421], ["Mg", "1a", 0, 0, 0.6205], ["Mg", "1b", "1/3", "2/3", 0.2851], ["Mg", "1b", "1/3", "2/3", 0.9123], ["Mg", "1c", "2/3", "1/3", 0.5771], ["Al", "1b", "1/3", "2/3", 0.6653], ["Al", "1c", "2/3", "1/3", 0.335], ["Al", "1c", "2/3", "1/3", 0.9574], ["Al", "3d", 0.1622, 0.8378, 0.4554], ["Al", "3d", 0.4972, 0.5028, 0.1214], ["Al", "3d", 0.8309, 0.1691, 0.79], ["O", "1a", 0, 0, 0.3816], ["O", "1a", 0, 0, 0.8552], ["O", "1b", "1/3", "2/3", 0.0482], ["O", "1b", "1/3", "2/3", 0.5334], ["O", "1c", "2/3", "1/3", 0.2042], ["O", "1c", "2/3", "1/3", 0.7179], ["O", "3d", 0.1634, 0.8366, 0.7129], ["O", "3d", 0.1794, 0.8206, 0.1922], ["O", "3d", 0.4932, 0.5068, 0.3796], ["O", "3d", 0.5191, 0.4809, 0.8681], ["O", "3d", 0.813, 0.187, 0.0434], ["O", "3d", 0.847, 0.153, 0.5282]], "relaxed_in": "r²SCAN", "starting_structure": "a calculated one from the Materials Project"}, "ground_state": {"method": "r²SCAN", "program": "dft", "energy_above_hull_meV_per_atom": 25, "magnetic_order": "none"}, "notes_on_the_results": {"notes": ["The remaining notes are on the crystal's structure and ground state.", "The crystal lies 25 meV per atom above another structure of this formula, a measured one (COD 9005807) in space group Fd-3m."]}, "run_times": {"this_property": ["r²SCAN relaxation in a fixed cell for the elastic constants, 5 runs (42 atoms, 50 k-points): from 12 s (3 steps) to 39 s (5 steps) on 16 vCPUs, summing to 2.2 min."]}}